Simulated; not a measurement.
{"formula": "CaYMgGa", "space_group": "F-43m", "property": "Bader charges", "method": {"name": "r²SCAN, with Bader's analysis of the density", "program": "our DFT code", "known_error": "In our tests on over 100 crystals, our DFT code's and VASP's mean charges of an element differed by 0.01 e in the median, and by about 0.3 e at most, in perchlorates, where our DFT code's match a calculation with all the electrons."}, "notes": ["A Bader charge is not an oxidation state: in a salt it's usually smaller, and in an alloy it also counts how the atoms share the space.", "Our own script averages the atoms' charges, and gives any maximum of the density on a bond between two like atoms of a non-metal or metalloid to those atoms.", "Electrons between the atoms, as in an electride, count as an atom's unless the density has a maximum there."], "structure": {"cell": {"a": 7.41}, "sites": [["Ca", "4a", 0, 0, 0], ["Y", "4b", 0.5, 0.5, 0.5], ["Mg", "4c", 0.25, 0.25, 0.25], ["Ga", "4d", 0.75, 0.75, 0.75]], "relaxed_in": "r²SCAN", "starting_structure": "a calculated one from the Alexandria database"}, "values": {"mean_charges_e": {"Ca": 1.25, "Y": 1.21, "Mg": -0.28, "Ga": -2.18}, "mean_basin_volumes_Å3": {"Ca": 15.2, "Y": 21.6, "Mg": 24.9, "Ga": 40.1}}, "ground_state": {"method": "r²SCAN", "program": "our DFT code", "energy_above_hull_meV_per_atom": 114, "magnetic_order": "none"}, "run_times": {"this_property": ["Our DFT code, r²SCAN single point with Bader charges (4 atoms, 13×13×13 k-mesh): 13 s on 4 vCPUs (AMD EPYC)."]}}